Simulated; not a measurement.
{"formula": "KBa4Sb3O", "space_group": "I4/mcm", "property": "band gap", "method": {"name": "HSE06, without phonons or spin–orbit coupling, but for the values that name the coupling", "program": "dft", "known_error": "In our tests on 150 semiconductors to which it gave 1 to 4 eV, HSE06 missed the measured gap by 0.3 eV on average, and was up to about 1 eV too narrow in ionic ones."}, "notes": ["HSE06's band edges were sought on its k-mesh, at points where the ground state's bands lie at or near their edges, and where its own levels pointed to a narrower gap. So a place that symmetry doesn't fix is usually taken from those bands, and is only rough.", "The change that spin–orbit coupling makes to the gap is from HSE06 made self-consistent with it.", "Coordinates of k are in the reciprocal axes of the conventional cell."], "structure": {"cell": {"a": 8.839, "c": 16.552}, "sites": [["K", "4c", 0, 0, 0], ["Ba", "16l", 0.159, 0.659, 0.1546], ["Sb", "4a", 0, 0, 0.25], ["Sb", "8h", 0.3843, 0.8843, 0], ["O", "4b", 0, 0.5, 0.25]], "relaxed_in": "r²SCAN+rVV10", "starting_structure": "a calculated one from the Materials Project"}, "values": {"band_gap_eV": 1.64, "gap_type": "indirect", "valence_top_at": "Γ", "conduction_bottom_at": "near k = (0.28, 0.28, 0)", "least_direct_gap_eV": 1.7, "least_direct_gap_at": "near k = (0.28, 0.28, 0)", "band_gap_with_spin_orbit_eV": 1.59, "least_direct_gap_with_spin_orbit_eV": 1.66}, "ground_state": {"method": "r²SCAN+rVV10", "program": "dft", "energy_above_hull_meV_per_atom": 0, "band_gap_eV": 1.3, "band_gap_with_spin_orbit_eV": 1.25, "magnetic_order": "none"}, "notes_on_the_results": {"notes": ["At their nearest, the two edges' k-points lie 0.29 Å⁻¹ apart."]}, "run_times": {"this_property": ["HSE06 single point with band energies (18 atoms, 3×3×3 k-mesh, bands at 6 k-points): 40 s on 32 vCPUs (AMD EPYC).", "HSE06 single point with band energies (18 atoms, 9 k-points, bands at 1 k-point): 23 s on 16 vCPUs (AMD EPYC).", "HSE06+SOC single point with band energies (18 atoms, 9 k-points, bands at 1 k-point): 1.7 min on 32 vCPUs (AMD EPYC).", "Together these used 81 vCPU-minutes."]}}